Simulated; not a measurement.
{"formula": "In2AlAs3", "space_group": "I-4m2", "property": "band gap", "method": {"name": "HSE06, without phonons or spin–orbit coupling, but for the values that name the coupling", "program": "dft", "known_error": "In our tests on 150 semiconductors to which it gave 1 to 4 eV, HSE06 missed the measured gap by 0.3 eV on average, and was up to about 1 eV too narrow in ionic ones."}, "notes": ["In our tests on 16 gaps under 4 eV, HSE06 with the coupling was 0.2 eV narrower than measured on average, and it can be 1 eV narrower in an ionic crystal."], "values": {"band_gap_eV": 1.13, "gap_type": "direct", "valence_top_at": "Γ", "conduction_bottom_at": "Γ", "least_direct_gap_eV": 1.13, "band_gap_with_spin_orbit_eV": 1.03}, "structure": {"cell": {"a": 4.196, "c": 17.836}, "sites": [["In", "4e", 0, 0, 0.3374], ["Al", "2a", 0, 0, 0], ["As", "2c", 0, 0.5, 0.25], ["As", "4f", 0, 0.5, 0.5742]], "relaxed_in": "r²SCAN+rVV10", "starting_structure": "a calculated one, made by putting other elements into a structure from the Materials Project or the Crystallography Open Database and relaxing it with the learned potential PET-OMat"}, "ground_state": {"method": "r²SCAN+rVV10", "program": "dft", "energy_above_hull_meV_per_atom": 13, "band_gap_eV": 0.83, "magnetic_order": "none"}, "notes_on_the_results": {"notes": ["The gap with spin–orbit coupling is HSE06's, less the 0.10 eV that the coupling takes from the gap in r²SCAN on this structure."]}, "run_times": {"this_property": ["HSE06 single point (6 atoms, 147 k-points): 51 s on 16 vCPUs (Intel Xeon).", "r²SCAN single point, 2 runs (6 atoms): 4 s (64 k-points) and 9 s (243 k-points) on 4 vCPUs (Intel Xeon).", "r²SCAN single point with band energies, 2 runs (6 atoms, 144 k-points): 6 s (bands at 3 k-points) and 19 s (bands at 87 k-points) on 4 vCPUs (Intel Xeon).", "r²SCAN+SOC single point with band energies (6 atoms, 100 k-points, with a search for the band edges): 30 s on 16 vCPUs (AMD EPYC).", "Together these used 24 vCPU-minutes.", "Of these, the runs added for a study of the band edges with spin–orbit coupling used 11 vCPU-minutes."]}}